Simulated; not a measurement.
{"formula": "Li4ScF7", "space_group": "F-43m", "property": "orbital make-up of the electronic states", "method": {"name": "r²SCAN, with Löwdin's projections of the states", "program": "our DFT code", "known_error": "In our tests on 61 crystals, our DFT code and VASP agreed within 0.05 eV on a centre and 1 point on a share nine times in ten, but another choice of orbitals often changes a share by 10 to 60% of itself, and typically moves a centre by 0.1 eV, or by 0.3 for an early metal's d and 0.7 for a metal's p."}, "notes": ["Our DFT code projects the states on free atoms' orbitals, made orthogonal by Löwdin's method, and our own script averages over energy, so counts and shares are approximate.", "A shell's centre is the mean energy of the middle 80% of its filled states, over all its element's atoms, and its marks are the means around their 10% and 90% points. Its count includes its share of the bonds, so a formally empty shell has one too.", "What a shell has below the lowest energy that is counted, as in the 2s bands of N, O and F, is left out, so its count can be short.", "Energies are from the valence-band top, and states are counted down to −12 eV. A shell may have gaps between its marks, so its centre is a mean and needn't be a level. Weight in a distant band can pull a mark far out, and the centre too.", "The shares of the highest filled and the lowest empty state are means over any states that are degenerate with them. Those within 0.3 eV can differ, since a flatter band nearby can outweigh that state.", "The rest of the states lies in shells that aren't named, such as most elements' outer s, or in no orbital, as between the atoms. Most metals' empty p shells aren't projected on, so their neighbours' counts and shares take in part of that weight.", "The d shell of Sc is wide enough to take in part of the neighbours' states, so its weight in the filled states can be too high.", "The remaining notes are on the crystal's structure and ground state.", "The gap of a halide in r²SCAN is typically 25 to 35% too narrow, by our tests."], "structure": {"cell": {"a": 8.393}, "sites": [["Li", "16e", 0.3745, 0.3745, 0.3745], ["Sc", "4a", 0, 0, 0], ["F", "4c", 0.25, 0.25, 0.25], ["F", "24f", 0.2422, 0, 0]], "relaxed_in": "r²SCAN", "starting_structure": "a calculated one, made by putting other elements into a structure from the Materials Project or the Crystallography Open Database and relaxing it with the learned potential PET-OMat"}, "values": {"filled_shells": {"Sc 3d": {"electrons_per_atom": 1.0, "centre_eV": -1.76, "lower_mark_eV": -2.2, "upper_mark_eV": -1.0}, "F 2p": {"electrons_per_atom": 5.7, "centre_eV": -1.03, "lower_mark_eV": -2.0, "upper_mark_eV": -0.2}}, "shares_within_0.3_eV_of_the_valence_band_top_percent": {"F 2p": 99}, "shares_within_0.3_eV_of_the_conduction_band_bottom_percent": {"Sc 3d": 89, "F 2p": 8, "the rest": 2}, "shares_of_the_highest_filled_state_percent": {"F 2p": 100}, "shares_of_the_lowest_empty_state_percent": {"Sc 3d": 86, "F 2p": 9, "the rest": 5}}, "ground_state": {"method": "r²SCAN", "program": "our DFT code", "energy_above_hull_meV_per_atom": 21, "magnetic_order": "none"}, "run_times": {"this_property": ["Our DFT code, r²SCAN single point with density of states (12 atoms, 5×5×5 k-mesh, 12×12×12 k-mesh for the density of states): 7 s on 16 vCPUs (Intel Xeon)."]}}